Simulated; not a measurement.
{"formula": "Ag4Ga5Al", "space_group": "P2/m", "property": "orbital make-up of the electronic states", "method": {"name": "r²SCAN, with Löwdin's projections of the states", "program": "our DFT code", "known_error": "In our tests on 61 crystals, our DFT code and VASP agreed within 0.05 eV on a centre and 1 point on a share nine times in ten, but another choice of orbitals often changes a share by 10 to 60% of itself, and typically moves a centre by 0.1 eV, or by 0.3 for an early metal's d and 0.7 for a metal's p."}, "notes": ["Our DFT code projects the states on free atoms' orbitals, made orthogonal by Löwdin's method, and our own script averages over energy, so counts and shares are approximate.", "A shell's centre is the mean energy of the middle 80% of its filled states, over all its element's atoms, and its marks are the means around their 10% and 90% points. Its count includes its share of the bonds, so a formally empty shell has one too.", "Energies are from the Fermi level, and states are counted down to −12 eV, or −17 for Ga 4s, Ga 4p and Al 3p. A shell may have gaps between its marks, so its centre is a mean and needn't be a level. Weight in a distant band can pull a mark far out, and the centre too.", "Densities of states are of both spins, and are converged to about 5%, except beside narrow peaks and in dips. Those at the Fermi level are averaged over about 0.1 eV, so beside a steep edge they take in its tail.", "The rest of the states lies in shells that aren't named, such as most elements' outer s, or in no orbital, as between the atoms. Most metals' empty p shells aren't projected on, so their neighbours' counts and shares take in part of that weight."], "caution": "The crystal's structure or ground state is in some doubt; see the notes after the results.", "values": {"filled_shells": {"Ag 4d": {"electrons_per_atom": 9.8, "centre_eV": -5.29, "lower_mark_eV": -6.5, "upper_mark_eV": -4.0}, "Ga 4s": {"electrons_per_atom": 1.3, "centre_eV": -6.09, "lower_mark_eV": -9.7, "upper_mark_eV": -1.2}, "Ga 4p": {"electrons_per_atom": 2.2, "centre_eV": -3.88, "lower_mark_eV": -8.3, "upper_mark_eV": -0.6}, "Al 3p": {"electrons_per_atom": 1.9, "centre_eV": -5.14, "lower_mark_eV": -9.9, "upper_mark_eV": -1.1}}, "states_at_the_fermi_level_per_eV_per_atom": 0.29, "mean_states_per_eV_per_atom_in_ranges_from_the_fermi_level": {"−1.5 to 0 eV": 0.32, "−0.3 to 0 eV": 0.3, "0 to 0.3 eV": 0.29, "0 to 1.5 eV": 0.3}, "shares_at_the_fermi_level_percent": {"Ga 4p": 53, "Ga 4s": 16, "Ag 4d": 8, "Al 3p": 6, "the rest": 17}, "states_at_the_fermi_level_per_eV_per_atom_of_its_element": {"Ag 4d": 0.056, "Ga 4s": 0.093, "Ga 4p": 0.3, "Al 3p": 0.17}}, "structure": {"cell": {"a": 2.943, "b": 2.817, "c": 20.723, "beta": 89.97}, "sites": [["Ag", "2m", -0.0003, 0, 0.6926], ["Ag", "2m", 0.4939, 0, 0.9013], ["Ga", "1b", 0, 0.5, 0], ["Ga", "2n", 0.0076, 0.5, 0.195], ["Ga", "2n", 0.5002, 0.5, 0.4048], ["Al", "1c", 0, 0, 0.5]], "relaxed_in": "r²SCAN", "starting_structure": "a calculated one from the Alexandria database"}, "ground_state": {"method": "r²SCAN", "program": "our DFT code", "energy_above_hull_meV_per_atom": 99, "magnetic_order": "none"}, "notes_on_the_results": {"notes": ["Within 1.5 eV of the Fermi level the density of states, per eV and atom and averaged over about 0.1 eV, is highest (0.34) at the lower end of that range. Within 1.5 eV of the Fermi level it is lowest (0.29) at the Fermi level.", "The remaining notes are on the crystal's structure and ground state.", "The crystal's relaxation moved far from the starting structure.", "The crystal's structure is within 0.1 Å of space group Pmmm."]}, "run_times": {"this_property": ["Our DFT code, r²SCAN single point with density of states (10 atoms, 468 k-points, 2,024-point k-mesh for the density of states): 41 s on 16 vCPUs (AMD EPYC)."]}}